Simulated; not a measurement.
{"formula": "LaAuSi2", "space_group": "Cmcm", "property": "Mössbauer parameters", "of": {"nucleus": "197Au"}, "method": {"name": "r²SCAN", "program": "dft", "known_error": "Those of linear gold(I) were 11 to 38% too small, and those of square-planar gold(III) up to 1.9 mm/s off, most of all where the measured one is near zero."}, "notes": ["Spin–orbit coupling is left out, which can move the gradients at and beside Au. In our tests it moved some heavy elements' by next to nothing, and Bi's in Bi₂Se₃ by over half.", "The line was fitted to shifts from −1.47 to +2.45 mm/s, so one outside that range may be further off."], "caution": "The crystal's structure or ground state is in some doubt; see the notes after the results.", "values": {"sites": {"Au": {"isomer_shift_mm_per_s": null, "quadrupole_splitting_mm_per_s": -0.33, "Vzz_1e21_V_per_m2": -3.02, "asymmetry": 0.52, "Vzz_axis": "along b (towards a neighbouring Si)"}}}, "structure": {"cell": {"a": 4.465, "b": 17.239, "c": 4.296}, "sites": [["La", "4c", 0, 0.1015, 0.25], ["Au", "4c", 0, 0.3233, 0.25], ["Si", "4c", 0, 0.4675, 0.25], ["Si", "4c", 0, 0.7532, 0.25]], "relaxed_in": "r²SCAN", "starting_structure": "a calculated one from the Alexandria database"}, "ground_state": {"method": "r²SCAN", "program": "dft", "energy_above_hull_meV_per_atom": 50, "magnetic_order": "none"}, "notes_on_the_results": {"notes": ["The parameters are for atoms at rest. Velocities are for the γ ray of 77.3 keV. The splitting has the sign of eQVzz, for the ground level's tabulated quadrupole moment Q of +547 mb (Stone, IAEA, INDC(NDS)-0833, 2021).", "At Au the isomer shift comes out as +4.04 mm/s.", "At Au, a coarser mesh of k-points changes the quadrupole splitting by 0.02 mm/s.", "By Löwdin's projections in the DFT code, Au's d orbitals hold 9.47 electrons, and dxy + dx²−y² − (dxz + dyz)/2 − dz² is −0.01, with z along the axis of Vzz. These counts move charge from anions to cations, so they compare only between sites with like neighbours, and to about 0.03 electron. A positive imbalance makes Vzz more positive, but uneven p orbitals, which aren't counted, often outweigh it.", "The isomer shift is against a source in Pt, from the density at the nucleus by a straight line that is fitted to the measured shifts of 12 sites. It misses those by nearly a fifth of their range, so the shift isn't given as a value.", "The remaining notes are on the crystal's structure and ground state.", "Another structure of this formula, one built by analogy with a form of LaAgSi₂, in space group Cmcm too but with its atoms arranged differently, lies 5 meV per atom below the crystal."]}, "run_times": {"this_property": ["r²SCAN single point with electric field gradients (8 atoms, 2,376 k-points): 3.8 min on 4 vCPUs (Intel Xeon).", "r²SCAN single point with electric field gradients on a coarser k-mesh as a check (8 atoms, 1,188 k-points): 70 s on 4 vCPUs (Intel Xeon).", "r²SCAN single point (8 atoms, 512 k-points): 21 s on 4 vCPUs (Intel Xeon).", "Together these used 21 vCPU-minutes."]}}